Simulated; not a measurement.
{"property": "hyperfine couplings of a paramagnetic defect, as ESR and ENDOR would see them", "host": "polar orthorhombic HfO₂", "formula": "HfO2", "defect": "La on a site of Hf next to Zr on a site of Hf", "symbol": "La_Hf–Zr_Hf", "charge": 0, "spin_S": "1/2", "method": "Every coupling is calculated by DFT, and not measured, in the plane-wave PAW program VASP 6.6.1 (a patched build), with the tensors as in Szász, Hornos, Marsman and Gali (Phys. Rev. B 88, 075202). Each is under its method's name: the screened hybrid HSE06; DD-PBE0, an unscreened hybrid with a share of 1/ε∞ = 0.212 of exact exchange (with ε∞ from r²SCAN in our DFT code); the meta-GGA r²SCAN; or the GGA PBEsol. With less exact exchange a trapped carrier tends to spread further. The cell has 144 sites, on r²SCAN's lattice from our DFT code, with the Γ point alone, a cutoff of 400 eV and the PAW files Hf_sv, La_GW, O and Zr_sv_GW. The starting structure and the spin came from an earlier search over sites, shapes and spins, in r²SCAN and HSE06 in our DFT code. HSE06 relaxed it at that spin, aiming at forces under 0.05 eV/Å. Each method was then made self-consistent at that one structure and spin, from HSE06's orbitals. The contact term includes VASP's perturbative term for the core's polarisation at O, which VASP finds with a GGA's potential in every method. It leaves out the frozen core's polarisation at Hf, La and Zr. No quadrupole coupling is given for La and Hf, as the field gradient there depends too much on the PAW file or on spin–orbit coupling. The calculation is scalar-relativistic, with no spin–orbit coupling, and so has no g shift and no orbital term. It has no vibrations either. Nuclear spins, moments and abundances are from EasySpin's table, after Stone (IAEA INDC(NDS)-0658 and 0650).", "lab_check": "For nuclei other than transition-metal guests' own, the method passed its check against 73 measured couplings of 45 centres: HSE06's median error in a coupling's size was 7%, with 65 within 30%. DD-PBE0's was 7%, r²SCAN's 10% and PBEsol's 19%. HSE06's median error in 16 measured quadrupole couplings' sizes was 8%, and 58 of 71 centres had the point group of their source's model. Signs weren't checked, and many of the measured values were read from abstracts or from others' tables. Another 8 measured centres have no finished calculation.", "known_error": "In tests in HSE06 on a few centres, the largest coupling of the atom with the most spin changed by up to 7% in a cell twice as large (5 centres, in SiC, AlN, Si₃N₄ and HfO₂), by up to 3% with a higher cutoff and finer grids (9 centres), and by under 1% when relaxed further (10). In the first two of those tests, weaker couplings changed by up to 11% and 6%. All of those were at the Γ point. For five more centres in smaller cells of InGaZnO₄, In₂O₃ and ZnO, three of them at a mean-value point, the higher cutoff and finer grids changed none by over 4%. In narrower gaps the spin reaches further, and the errors are larger: for Se⁺ in Si, in PBEsol, 512 sites on a mesh changed the nearest Si's coupling by about 20%, and a weaker one by over a factor of two. Each PAW file was tested on a few small radicals or free ions, against all-electron X2C in PySCF in the same functional, with the coupling's operator by our own code. Each isotope below has VASP's error in a for the worst test with s-like spin, and for the worst with pure p or d spin, whose a comes from polarisation alone, where there was such a test. Those errors are percentages of the all-electron HSE06 value, and a positive one lies on the side away from zero. With p or d spin, much of r²SCAN's and PBEsol's difference from HSE06 in a is this error in the core's treatment, so b and the atoms' spins compare the functionals more fairly. The field gradients weren't tested in that way. Quadrupole couplings of B, Zn, Ga, Ge and In may be somewhat off. Searching 61 defects again, with three times the random moves, found a lower state at 7 of their 183 stable charges (4%).", "definitions": "Couplings are for H = S·A·I, with the state's whole spin S, and include the sign of the isotope's magnetic moment. The isotropic part a is the contact term. The axial part b is half of the dipolar principal value of largest size, so an axial tensor has a + 2b along its axis and a − b across it. At g = 2, 28.0 MHz splits a line by 1 mT. Vzz is the electric field gradient's principal value of largest size, and η is |Vxx − Vyy|/|Vzz|. In the methods other than HSE06, b and Vzz are from the principal values whose axes lie nearest to HSE06's. An atom's spin is the net spin, in electrons, of all the space that is nearer to it than to any other atom, so a vacancy's is shared among its neighbours. The parts by angular momentum are those within its PAW sphere, which misses much of a diffuse orbital and can take in some of a neighbour's. Places are in Å from the defect's middle. They and the axes are in the Cartesian frame of the primitive cell below. A small v is a vacancy.", "notes": ["The search met a lower state, at this charge or another, in which the host had rearranged further or another defect had formed. That state wasn't taken as a start.", "A small a of Zr is rough, and wasn't used in finding the point group. The couplings were calculated with VASP's fine grid doubled. ", "In the search for starts this host's cell held electrons even around isovalent Zr, so a weakly held electron may be partly the host's own."], "structure_in_HSE06": {"in_words": "One La lies on a 7-fold site of Hf, with 8 O at 2.29 to 2.97 Å. One Zr lies on a 7-fold site of Hf, with 7 O at 1.98 to 2.31 Å. Those two atoms are 3.79 Å apart.", "atoms_as_element_x_y_z_spin": ["La -1.38 -1.29 0.02 0.03", "Zr 1.38 1.29 -0.02 0.00", "O 0.59 -0.33 -0.82 0.00", "O 2.43 2.66 -1.29 0.00", "O -0.05 2.26 1.25 0.00", "O 1.91 0.27 1.81 0.00", "O 3.17 0.31 -0.71 0.00", "O 2.60 2.66 1.27 0.00", "O -2.79 -2.51 1.35 0.00", "O -0.23 2.31 -1.33 0.00", "O -2.19 0.73 -0.77 0.53", "O -0.67 -0.36 2.08 0.00", "O -2.97 -2.51 -1.35 0.00", "O -0.12 -2.86 -1.33 0.00", "O -0.01 -2.80 1.33 0.02", "O -2.85 2.64 -1.24 0.39"]}, "spin_on_all_atoms_by_element": {"HSE06": {"Hf": -0.02, "La": 0.03, "O": 0.99, "Zr": 0.0}, "DD-PBE0": {"Hf": -0.02, "La": 0.03, "O": 0.99, "Zr": 0.0}, "r²SCAN": {"Hf": -0.02, "La": 0.03, "O": 0.99, "Zr": 0.0}, "PBEsol": {"Hf": -0.01, "La": 0.04, "O": 0.98, "Zr": 0.0}}, "isotopes": {"¹³⁹La": {"I": "7/2", "γ/2π_MHz/T": 6.061, "Q_barn": 0.2, "natural_abundance_percent": 99.91, "tests_on_radicals": {"with pure d spin": "none", "with s-like spin": {"all_electron_a_in_HSE06_MHz": 2920, "VASP's_error_percent": {"HSE06": -8, "r²SCAN": -11, "PBEsol": -17}}, "VASP's_error_in_b_in_HSE06_percent": -2}}, "⁹¹Zr": {"I": "5/2", "γ/2π_MHz/T": -3.975, "Q_barn": -0.176, "natural_abundance_percent": 11.22, "tests_on_radicals": {"with pure d spin": {"all_electron_a_in_HSE06_MHz": 241, "VASP's_error_percent": {"HSE06": 16, "r²SCAN": 58}}, "with s-like spin": {"all_electron_a_in_HSE06_MHz": -255, "VASP's_error_percent": {"HSE06": -12, "r²SCAN": -9, "PBEsol": -10}}, "VASP's_error_in_b_in_HSE06_percent": 0}}, "¹⁷O": {"I": "5/2", "γ/2π_MHz/T": -5.774, "Q_barn": -0.0256, "natural_abundance_percent": 0.038, "tests_on_radicals": {"with s-like spin": {"all_electron_a_in_HSE06_MHz": -275, "VASP's_error_percent": {"HSE06": 3, "r²SCAN": 15, "PBEsol": 6}}, "with pure p spin": {"all_electron_a_in_HSE06_MHz": -58.8, "VASP's_error_percent": {"HSE06": 5, "r²SCAN": 69, "PBEsol": 19}}, "VASP's_error_in_b_in_HSE06_percent": 2}}, "¹⁷⁷Hf": {"I": "7/2", "γ/2π_MHz/T": 1.728, "Q_barn": 3.37, "natural_abundance_percent": 18.6, "tests_on_radicals": {"with pure d spin": "none", "with s-like spin": {"all_electron_a_in_HSE06_MHz": 511, "VASP's_error_percent": {"HSE06": 10, "r²SCAN": 10, "PBEsol": 12}}, "VASP's_error_in_b_in_HSE06_percent": -7}}}, "about_the_shells": "No symmetry was imposed on the runs. The approximate point group has those of the crystal's operations that keep the nearby atoms within 0.07 Å (0.2 Å in a flexible network, if its bonds match), and the main spins and their couplings within 15%, in HSE06 or on a mesh if one was run. Spins and tensors are averaged over it, since the supercell and its k-point often have less symmetry than the defect. Where they split like nuclei by more than that, the group found is too low. A shell is the nuclei of one element that lie about as far from the defect's middle and whose principal values match within about 5% of the largest, by symmetry or by chance. Its values are their mean, and its place, neighbours and axis are those of one of them. Only the defect's own atoms, those with the most spin and the most strongly coupled are given, and none that lies nearly as close to the defect's image in the next cell. The values are for one frozen structure, whose spin can be gathered on fewer atoms than ESR finds. A real centre that hops or tunnels between like distortions shows their average, and one on another of the host's sites may differ.", "approximate_point_group": "C1", "shells": [{"nucleus": "¹³⁹La", "count": 1, "role": "the defect's own", "place_Å": "-1.38 -1.29 0.02", "from_the_nearest_atom_with_the_most_spin_Å": 2.32, "neighbours": "8 O at 2.29 to 2.97 Å", "spin_on_each_atom": {"HSE06": 0.031, "DD-PBE0": 0.032, "r²SCAN": 0.033, "PBEsol": 0.035}, "spin_in_its_sphere_in_HSE06": {"s": 0.004, "p": 0.02, "d": 0.006, "f": 0.005}, "isotropic_a_MHz": {"HSE06": 120, "DD-PBE0": 115, "r²SCAN": 128, "PBEsol": 71.7}, "axial_b_MHz": {"HSE06": 50.3, "DD-PBE0": 50.8, "r²SCAN": 53.4, "PBEsol": 55.0}, "principal_values_in_HSE06_MHz": [220, 69.7, 68.9], "axis_of_b_in_HSE06": "-0.35 0.85 -0.39"}, {"nucleus": "⁹¹Zr", "count": 1, "role": "the defect's own", "place_Å": "1.38 1.29 -0.02", "from_the_nearest_atom_with_the_most_spin_Å": 3.69, "neighbours": "7 O at 1.98 to 2.31 Å", "spin_on_each_atom": {"HSE06": 0.0, "DD-PBE0": 0.0, "r²SCAN": 0.0, "PBEsol": 0.0}, "isotropic_a_MHz": {"HSE06": 0.19, "DD-PBE0": 0.1, "r²SCAN": 0.02, "PBEsol": 0.1}, "axial_b_MHz": {"HSE06": -0.08, "DD-PBE0": -0.08, "r²SCAN": -0.07, "PBEsol": -0.03}, "principal_values_in_HSE06_MHz": [0.34, 0.2, 0.02], "quadrupole_coupling_eQVzz/h_MHz": {"HSE06": 30.1, "DD-PBE0": 30.1, "r²SCAN": 29.6, "PBEsol": 29.8}, "η_in_HSE06": 0.56}, {"nucleus": "¹⁷O", "count": 1, "role": "the one with the most spin in HSE06", "place_Å": "-2.19 0.73 -0.77", "neighbours": "1 O at 2.08 Å, 2 Hf at 2.09 to 2.10 Å and 1 La at 2.32 Å", "spin_on_each_atom": {"HSE06": 0.528, "DD-PBE0": 0.519, "r²SCAN": 0.488, "PBEsol": 0.433}, "spin_in_its_sphere_in_HSE06": {"s": 0.011, "p": 0.459}, "isotropic_a_MHz": {"HSE06": -58.1, "DD-PBE0": -53.9, "r²SCAN": -80.7, "PBEsol": -36.4}, "core's_part_of_a_in_HSE06_MHz": 74.8, "axial_b_MHz": {"HSE06": -87.2, "DD-PBE0": -85.8, "r²SCAN": -81.2, "PBEsol": -69.5}, "principal_values_in_HSE06_MHz": [-233, 29.6, 28.5], "axis_of_b_in_HSE06": "-0.21 0.96 -0.19", "quadrupole_coupling_eQVzz/h_MHz": {"HSE06": -9.03, "DD-PBE0": -8.82, "r²SCAN": -8.0, "PBEsol": -6.64}, "η_in_HSE06": 0.4}, {"nucleus": "¹⁷O", "count": 1, "place_Å": "-2.85 2.64 -1.24", "from_the_nearest_atom_with_the_most_spin_Å": 2.08, "neighbours": "1 O at 2.08 Å and 4 Hf at 2.19 to 2.32 Å", "spin_on_each_atom": {"HSE06": 0.393, "DD-PBE0": 0.391, "r²SCAN": 0.372, "PBEsol": 0.346}, "spin_in_its_sphere_in_HSE06": {"s": 0.011, "p": 0.339}, "isotropic_a_MHz": {"HSE06": -70.9, "DD-PBE0": -66.8, "r²SCAN": -83.9, "PBEsol": -46.6}, "core's_part_of_a_in_HSE06_MHz": 55.3, "axial_b_MHz": {"HSE06": -64.6, "DD-PBE0": -64.3, "r²SCAN": -61.4, "PBEsol": -55.0}, "principal_values_in_HSE06_MHz": [-200, -6.5, -6.1], "axis_of_b_in_HSE06": "-0.34 0.93 -0.13", "quadrupole_coupling_eQVzz/h_MHz": {"HSE06": -6.29, "DD-PBE0": -6.25, "r²SCAN": -5.77, "PBEsol": -5.07}, "η_in_HSE06": 0.25}, {"nucleus": "¹⁷⁷Hf", "count": 1, "place_Å": "-4.03 1.31 0.06", "from_the_nearest_atom_with_the_most_spin_Å": 2.1, "neighbours": "7 O at 2.02 to 2.25 Å", "spin_on_each_atom": {"HSE06": -0.012, "DD-PBE0": -0.012, "r²SCAN": -0.011, "PBEsol": -0.008}, "spin_in_its_sphere_in_HSE06": {"s": -0.001, "d": -0.012}, "isotropic_a_MHz": {"HSE06": -25.2, "DD-PBE0": -23.9, "r²SCAN": -21.5, "PBEsol": -16.9}, "axial_b_MHz": {"HSE06": -0.88, "DD-PBE0": -0.86, "r²SCAN": -0.82, "PBEsol": -0.71}, "principal_values_in_HSE06_MHz": [-26.9, -25.1, -23.4]}, {"nucleus": "¹⁷⁷Hf", "count": 1, "place_Å": "-1.57 1.33 -2.68", "from_the_nearest_atom_with_the_most_spin_Å": 2.09, "neighbours": "7 O at 2.01 to 2.32 Å", "spin_on_each_atom": {"HSE06": -0.011, "DD-PBE0": -0.011, "r²SCAN": -0.01, "PBEsol": -0.006}, "spin_in_its_sphere_in_HSE06": {"s": -0.001, "p": -0.001, "d": -0.011}, "isotropic_a_MHz": {"HSE06": -24.4, "DD-PBE0": -23.1, "r²SCAN": -20.2, "PBEsol": -15.5}, "axial_b_MHz": {"HSE06": -1.04, "DD-PBE0": -1.0, "r²SCAN": -0.91, "PBEsol": -0.79}, "principal_values_in_HSE06_MHz": [-26.5, -24.0, -22.7], "axis_of_b_in_HSE06": "0.72 -0.29 -0.63"}, {"nucleus": "¹⁷⁷Hf", "count": 1, "place_Å": "-4.29 3.65 -2.56", "from_the_nearest_atom_with_the_most_spin_Å": 4.01, "neighbours": "7 O at 2.03 to 2.26 Å", "spin_on_each_atom": {"HSE06": 0.007, "DD-PBE0": 0.008, "r²SCAN": 0.007, "PBEsol": 0.008}, "spin_in_its_sphere_in_HSE06": {"p": 0.003, "d": 0.003}, "isotropic_a_MHz": {"HSE06": 13.4, "DD-PBE0": 13.1, "r²SCAN": 10.3, "PBEsol": 6.92}, "axial_b_MHz": {"HSE06": 5.0, "DD-PBE0": 5.09, "r²SCAN": 5.05, "PBEsol": 5.23}, "principal_values_in_HSE06_MHz": [23.4, 8.47, 8.25], "axis_of_b_in_HSE06": "0.78 -0.28 0.56"}, {"nucleus": "¹⁷O", "count": 1, "place_Å": "-0.01 -2.80 1.33", "from_the_nearest_atom_with_the_most_spin_Å": 4.66, "neighbours": "3 Hf at 2.11 to 2.24 Å and 1 La at 2.43 Å", "spin_on_each_atom": {"HSE06": 0.017, "DD-PBE0": 0.018, "r²SCAN": 0.027, "PBEsol": 0.034}, "spin_in_its_sphere_in_HSE06": {"s": 0.001, "p": 0.015}, "isotropic_a_MHz": {"HSE06": -3.76, "DD-PBE0": -3.61, "r²SCAN": -5.14, "PBEsol": -2.77}, "core's_part_of_a_in_HSE06_MHz": 2.48, "axial_b_MHz": {"HSE06": -2.95, "DD-PBE0": -3.11, "r²SCAN": -4.51, "PBEsol": -5.51}, "principal_values_in_HSE06_MHz": [-9.67, -0.81, -0.8], "axis_of_b_in_HSE06": "-0.58 0.61 -0.54", "quadrupole_coupling_eQVzz/h_MHz": {"HSE06": -1.6, "DD-PBE0": -1.58, "r²SCAN": -1.5, "PBEsol": -1.33}, "η_in_HSE06": 0.87}], "agreement_between_methods": {"about": "Each is against HSE06. The overlap is 1 − Σ|s − s′|/Σ(|s| + |s′|) over all atoms, and is 1 where their spins are the same. The counts and the mean are over the shells above that have a principal value of 5 MHz or more in HSE06, and the mean is of the changes' sizes, in the principal value whose axis lies nearest to that of HSE06's largest. DD-PBE0 has nearly HSE06's share of exact exchange in this host, so their agreement is little test.", "DD-PBE0": {"overlap_of_the_atoms'_spins": 0.99, "shells_with_the_same_sign_of_a": "7 of 7", "same_strongest_shell": true, "mean_change_in_the_largest_principal_value_percent": 3}, "r²SCAN": {"overlap_of_the_atoms'_spins": 0.94, "shells_with_the_same_sign_of_a": "7 of 7", "same_strongest_shell": true, "mean_change_in_the_largest_principal_value_percent": 15}, "PBEsol": {"overlap_of_the_atoms'_spins": 0.87, "shells_with_the_same_sign_of_a": "7 of 7", "same_strongest_shell": false, "mean_change_in_the_largest_principal_value_percent": 29}}, "host_crystal": {"space_group": "Pca2_1", "primitive_cell_Å": ["0.0000 5.0301 0.0000", "0.0000 0.0000 5.0588", "5.2461 0.0000 0.0000"], "supercell_matrix": [[-2, 1, -1], [1, -2, -1], [-1, -2, 1]], "nearest_image_Å": 12.4}, "run_times": ["a rough start in PBEsol or PBEsol+U, an HSE06 relaxation, and the couplings in HSE06 and then in the three other methods, in VASP (144 atoms): 8,956 s on 16 vCPUs (AMD EPYC)."]}